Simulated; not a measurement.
{"formula": "Ce2H2ICl3", "space_group": "P3m1", "property": "effective masses", "method": {"name": "r²SCAN+rVV10 without spin–orbit coupling or phonons, as the bare bands' conductivity masses, averaged over each edge's carriers at 300 K", "program": "The DFT code and BoltzTraP2 26.3.1"}, "notes": ["A carrier's mass is the harmonic mean over directions.", "The distance to the next band is the least at one k-point, among the states within 0.1 eV of the edge.", "The masses are averaged over magnetic domains.", "A density-of-states mass is that of one band with both spins which would hold as many carriers.", "Spin–orbit coupling on its heavy atoms can change the masses markedly.", "The moments are held in their order, which a real crystal may have lost at 300 K. Another order, even of nearly the same energy, can halve or double a heavy mass.", "Values are capped at 50 mₑ. A heavier mass is only rough, and the interpolation's noise can make it far too light.", "The calculated cell is nearly 4 copies of a smaller one. That folds the bands, so the next band can be the same one, brought from another wavevector.", "The remaining notes are on the crystal's structure and ground state.", "r²SCAN leaves the 4f electron of trivalent Ce at the Fermi level, which can make an insulator a metal. A partly filled 4f shell has several states in r²SCAN, and a calculation can end in one that is up to 0.1 eV per atom above the lowest.", "Beside the open 4f shell of trivalent Ce, Eu or Yb, the gap in r²SCAN+rVV10 usually opens at the 4f levels, and was 4 to 8 times too narrow in our tests on five oxides.", "r²SCAN+rVV10 can choose the wrong magnetic order, or give one to a crystal that really has none."], "caution": "Some of these results are doubtful; see the notes after them.", "values": {"electron_mass_mₑ": "over 50", "electron_masses_by_direction_mₑ": {"in the ab plane": 39, "along c": "over 50"}, "electron_density_of_states_mass_mₑ": 16, "effective_density_of_conduction_states_at_300_K_per_cm3": 1.6e+21, "distance_to_the_next_conduction_band_of_its_spin_eV": 0.0, "distance_to_the_conduction_bottom_of_the_other_spin_eV": 0.83, "hole_mass_mₑ": "over 50", "hole_masses_by_direction_mₑ": {"in the ab plane": "over 50", "along c": "over 50"}, "hole_density_of_states_mass_mₑ": 11, "effective_density_of_valence_states_at_300_K_per_cm3": 9.7e+20, "distance_to_the_next_valence_band_of_its_spin_eV": 0.0, "distance_to_the_valence_top_of_the_other_spin_eV": 1.72}, "structure": {"cell": {"a": 4.021, "c": 13.504}, "sites": [["Ce", "1a", 0, 0, 0], ["Ce", "1a", 0, 0, 0.4694], ["H", "1b", "1/3", "2/3", 0.4694], ["H", "1c", "2/3", "1/3", 0.9956], ["I", "1b", "1/3", "2/3", 0.8349], ["Cl", "1b", "1/3", "2/3", 0.1279], ["Cl", "1c", "2/3", "1/3", 0.3397], ["Cl", "1c", "2/3", "1/3", 0.5991]], "relaxed_in": "r²SCAN+rVV10", "starting_structure": "a calculated one from the Open Quantum Materials Database"}, "ground_state": {"method": "r²SCAN+rVV10", "program": "dft", "energy_above_hull_meV_per_atom": 4, "magnetic_order": "ferromagnetic", "kind_of_order_is_decided_in_this_method": false}, "notes_on_the_results": {"notes": ["Electrons: 38.6 mₑ in the ab plane and over 4600 along c, with a harmonic mean of 58. Their density-of-states mass, that of one band with both spins which would hold as many carriers as all their valleys do, is 15.7 mₑ. At the edge's own wavevector, the next band of its spin lies 0.01 eV higher. Among the states within 0.1 eV of the edge, that vertical distance falls to zero. The other spin's edge lies about 0.83 eV higher.", "Holes: 52 mₑ in the ab plane and over 27000 along c, with a harmonic mean of 77. Their density-of-states mass, that of one band with both spins which would hold as many carriers as all their valleys do, is 11.4 mₑ. At the edge's own wavevector, the next band of its spin lies 0.07 eV lower. Among the states within 0.1 eV of the edge, that vertical distance falls to zero. The other spin's edge lies about 1.72 eV lower.", "The gap of these bands, 0.54 eV, is well under HSE06's, 4.01, so their edges may be other states than the real ones, or have other shapes.", "The conduction band may be cerium's 4f, which r²SCAN misplaces.", "The interpolation failed our checks on a uniform k-mesh of 72 points, so these masses are from one of 180, with any finer points near the band edges.", "The remaining notes are on the crystal's structure and ground state.", "The magnetic order is undecided, since no other order was obtained on this structure.", "A distortion to a lower symmetry shifts atoms by up to 0.01 Å, which is averaged out in the structure that is given."], "on_the_method": {"known_error": "We have no test on magnets or on bands as narrow as its electrons' and holes', whose masses depend strongly on the functional, and whose real carriers often hop as small polarons."}}, "run_times": {"this_property": ["r²SCAN+rVV10 single point with band energies, with its SCF unconverged, 11 runs (32 atoms, 72 k-points, spin-polarised): from 14 min (bands at 320 k-points) to 2.5 h (bands at 28 k-points) on 16 vCPUs, summing to 18 h.", "r²SCAN+rVV10 single point with band energies, 11 runs (32 atoms, 72 k-points, spin-polarised): from 51 min to 2.5 h (both of those: bands at 320 k-points) on 16 vCPUs, summing to 19 h.", "BoltzTraP2, band interpolation and Boltzmann transport, 2 runs (32 atoms, 28 bands): 4 s (47 irreducible k-points) and 10 s (335 irreducible k-points) on 4 vCPUs (AMD EPYC).", "Together these used 592 vCPU-hours."]}}